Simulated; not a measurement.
{"formula": "ScCu4Zn8", "space_group": "I4/mmm", "property": "relaxed structure and formation energy", "method": {"name": "r²SCAN", "program": "dft", "known_error": "On alloys and other crystals with few anions or none in our tests, it missed measured formation enthalpies by 0.05 eV per atom and volumes by 1.5% on average. Its competing phases and elements may have used any of our builds. Put on one zero, their energies agreed within 0.13 meV per atom in nine of ten, but about one magnetic run in fifty ended in another state."}, "notes": ["A learned potential took the relaxation's first steps, and DFT finished it. No distortion of lower symmetry was looked for, except any that an order of spins or orbitals brings, so the crystal may be unstable against one.", "The hull is built from a list of measured and predicted phases of these elements, in the same method. Most of those were relaxed by a learned potential and then loosely by DFT, which in a few left the potential's cell as it was.", "In our tests the cohesive energies of 22 transition metals missed by 0.4 eV per atom on average, and a compound carries its elements' errors in proportion.", "The states at the Fermi level are averaged over about 0.1 eV.", "A label such as Zn1 counts that element's sites, in the structure's order.", "The formation energy is relative to hcp Sc (ferromagnetic in r²SCAN, unlike the real metal; the moments lower that metal by about 40 meV per Sc atom), fcc Cu and hcp Zn.", "Our list of phases has no other structure of this formula, so none was compared."], "structure": {"cell": {"a": 8.563, "c": 4.895}, "sites": [["Sc", "2a", 0, 0, 0], ["Cu", "8f", 0.25, 0.25, 0.25], ["Zn", "8i", 0.3454, 0, 0], ["Zn", "8j", 0.2852, 0.5, 0]], "relaxed_in": "r²SCAN", "before_relaxation": {"source": "a calculated one from the Alexandria database", "space_group": "I4/mmm", "cell": {"a": 8.706, "c": 4.952}, "sites": [["Sc", "2a", 0, 0, 0], ["Cu", "8f", 0.25, 0.25, 0.25], ["Zn", "8i", 0.3439, 0, 0], ["Zn", "8j", 0.2864, 0.5, 0]]}}, "values": {"formation_energy_eV_per_atom": -0.201, "energy_above_hull_meV_per_atom": 0, "cohesive_energy_eV_per_atom": 2.61, "band_gap_eV": 0.0, "states_at_fermi_level_per_eV_per_atom": 0.4, "unenhanced_sommerfeld_coefficient_mJ_per_K2_per_mol_of_atoms": 0.95, "density_g_per_cm3": 7.61, "volume_Å3_per_atom": 13.81, "magnetic_order": "none", "dimensions_of_bonding": 3, "is_polar": false, "nearest_neighbours_Å": {"Cu–Cu": 2.45, "Cu–Zn": 2.48, "Sc–Zn": 2.96}, "neighbours": {"Sc": "12 Zn (4 at 2.96 and 8 at 3.06 Å) and 8 Cu at 3.27 Å", "Cu": "2 Cu at 2.45 Å, 8 Zn (4 at 2.48 and 4 at 2.60 Å) and 2 Sc at 3.27 Å [icosahedron]", "Zn1": "4 Cu at 2.60 Å, 9 Zn at 2.65 to 3.08 Å and 1 Sc at 2.96 Å", "Zn2": "4 Cu at 2.48 Å, 6 Zn (2 at 2.60, 2 at 2.69 and 2 at 2.78 Å) and 2 Sc at 3.06 Å [distorted icosahedron]"}, "lowest_mixture_of_other_formulas": [{"formula": "Cu5Zn8", "space_group": "I-43m", "share_of_atoms": 0.48, "formation_energy_eV_per_atom": -0.126, "structure_is_from": "the Materials Project"}, {"formula": "Sc6Cu7Zn16", "space_group": "Fm-3m", "share_of_atoms": 0.284, "formation_energy_eV_per_atom": -0.318, "structure_is_by_analogy": true}, {"formula": "ScCu3Zn9", "space_group": "C2/m", "share_of_atoms": 0.235, "formation_energy_eV_per_atom": -0.198, "structure_is_from": "Alexandria"}], "energy_above_that_mixture_meV_per_atom": -3}, "notes_on_the_results": {"notes": ["The relaxed crystal is itself among the listed phases, one from Alexandria.", "No lower state came from starting with parallel or opposed spins."]}, "run_times": {"relaxation_and_ground_state": ["The learned potential PET-MAD, first guess at the structure, which DFT may not use (13 atoms): 10 s on 4 vCPUs (Intel Xeon).", "r²SCAN single point, 7 runs (13 atoms): from 8 s (192 k-points, light settings) to 18 s (500 k-points) on 4 vCPUs (AMD EPYC), summing to 94 s.", "r²SCAN single point, 3 runs (26 atoms, spin-polarised, light settings): from 15 s (80 k-points) to 26 s (96 k-points) on 16 vCPUs (AMD EPYC), summing to 58 s.", "r²SCAN relaxation, 2 runs (13 atoms): 11 s (256 k-points, 5 steps) and 13 s (500 k-points, 4 steps) on 16 vCPUs (AMD EPYC).", "r²SCAN single point with band energies (13 atoms, 256 k-points, bands at 140 k-points): 13 s on 16 vCPUs (AMD EPYC).", "Together these used 32 vCPU-minutes."]}}